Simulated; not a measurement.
{"film": "amorphous In–Zn oxide (In:Zn = 1:3)", "defect": "one added H", "method": "Plane-wave PAW DFT in VASP 6.6.1, with the potentials In_d, Ga_d_GW, Zn, O and H, at 450 eV, in a periodic amorphous cell of about 72 metal atoms, made self-consistent at the one k-point (¼, ¼, ¼). Each run begins with a rough one in PBEsol, which in a charged cell gives a BRMIX warning, as it starts from neutral atoms. Every run is a single point at a structure that r²SCAN relaxed in our DFT code, in a cell that a learned potential had quenched. A defect's structure is a minimum from a search about one site. It needn't be the lowest there, nor its charge the stable one. The cell has one defect for about 100 O, and a uniform background cancels any charge. Its O are matched to the perfect film's by the least movement, which also names any vacant site, and a distance from the defect is from the nearest of that site and its H. r²SCAN and LAK are meta-GGAs, and HSE06 is a screened hybrid. A shift is a core electron's binding energy, as XPS sees it, less its element's mean in the perfect cell. An initial-state shift has no hole, and is that of the depth of r²SCAN's 1s level, for the metals too. A shift with the hole comes from the cost in total energy of taking an electron from one atom's O 1s, In 3d, Ga 2p or Zn 2p shell and out of the cell, while the valence electrons relax, without spin, and the atoms and the other core electrons are held. That cost less the 1s level's depth is set against its mean over eight O, or two atoms of that metal, drawn at random from the perfect cell, and the difference is added to the initial-state shift. A defect's cell is aligned with the perfect one on the levels of the half of the atoms that lie furthest from the defect. The atoms described are any hydroxyl's O, the nearest metal to any H on metal and, where electrons are trapped, the nearby metal or pair of metals whose spheres gain most s electrons in r²SCAN. Beside an H, those must also match the metals that hold the electrons in our DFT code. If that leaves no O or no metal, the most changed one is added, which is that within 4 Å whose 1s level the defect moves most, up or down. In, Ga and Zn count as bonded to O within 2.65, 2.35 and 2.5 Å, and to H within 2.45, 2.2 and 2.25, and H to O within 1.3.", "film's_making": "The film is modelled by 7 cubic, periodic and stoichiometric cells of 153 atoms, with no surface and no hydrogen of their own. A learned potential cooled each from a melt, at 30 K/ps from 1,900 to 700 K, at no pressure. Most compositions were cooled more slowly, but those like this one then tend to crystallise. 3 more of this film's cells were dropped for beginning to crystallise. r²SCAN relaxed the cells to zero pressure, though a cube keeps a shear stress of about 1 GPa, and aged them: it put a vacancy (neutral, and +2) or a proton at each O, or a hydride beside each metal atom, relaxed, undid that and relaxed again, and kept any form that was over 0.04 eV lower with no O–O or metal–metal bond. A wider search can still find lower ones. A sputtered or ALD film isn't made so, and its structure may differ.", "known_errors": "An initial-state shift can have the wrong sign beside a defect: in our first 450 or so defects, r²SCAN's hole added 0.4 to 1.0 eV at a hydroxyl, and took 0.3 to 1.0 eV from a metal with trapped electrons, 0.2 ± 0.1 from a hydride's metal and 0.1 ± 0.2 from an O beside a vacancy. Beside a charged defect that was alone, with no free carriers, the shifts would be roughly 0.2 eV higher for each positive charge and lower for each negative one, which can be 100% of them, and that isn't added. The few drawn atoms leave the zero of the shifts with a hole unsure by about 0.04 eV, or 8% of a shift of 0.5 eV. In five defects' cells, a cutoff of 600 eV or four k-points moved r²SCAN's shifts by at most 0.01 eV, or 2% of their mean size. Between gases, such shifts were within about 5% of those of PySCF with all electrons, though each metal had only two or three gases. No larger cell was tried, and no second code has repeated a film.", "lab_check": "Against hydroxyls' measured O 1s shifts in eight crystalline hydroxides and oxyhydroxides, r²SCAN's were 14% (0.16 eV) off on average, mostly too small, which passes our bar of 25%. LAK's and HSE06's were 12% off. In amorphous InGaZnO₄, ZnGa₂O₄ and ZnAl₂O₄, seven separations of O 1s from a metal's line, less the same in that metal's own oxide, were 92% (0.23 eV) off in r²SCAN, which misses that bar, though the sources themselves scatter by 0.1 to 0.3 eV. The shifts of metal–metal bonds in GaSe and InSe had the right sign and were 33% too small, but are too few for a test. No shift at a vacancy or a hydride was checked.", "series": "XPS shifts: added H atoms in amorphous In–Zn oxide (In:Zn = 1:3)", "cell": {"name": "cell 1, site 91", "atoms_with_no_defect": "In18 Zn54 O81", "side_Å": 12.35, "film's_density_g/cm³": 6.03}, "charge": "−1", "hydrogen_is": "H on metal", "atoms_within_4_Å_of_the_defect_or_described_below,_by_their_numbers_in_this_cell,_xyz_in_Å": "H 153: 0.00 0.00 0.00; Zn 61: 0.29 0.18 1.63; Zn 47: 0.06 -1.60 -0.59; O 107: -1.87 -1.55 0.30; O 75: 2.23 0.43 1.17; Zn 37: -0.71 0.40 -2.48; Zn 51: 2.50 0.44 -0.76; Zn 70: -2.65 0.23 0.15; O 96: -1.94 1.36 -1.34; O 101: 1.28 0.67 -2.44; O 91: 2.24 -1.52 -1.05; O 102: -1.14 -1.57 -2.27; O 138: -0.13 1.96 2.38; O 110: 0.53 -1.38 2.82; O 108: 0.57 3.21 -0.64; Zn 56: 1.02 3.10 1.21; O 105: 0.32 -3.48 -0.30; Zn 52: -1.27 3.17 -1.06; Zn 40: 2.47 -1.29 2.25; Zn 29: -2.05 2.25 1.92; Zn 54: 0.43 -3.22 1.83; Zn 53: 1.24 2.67 -2.37; Zn 59: 2.11 -1.18 -2.95; O 90: -3.22 0.75 1.94; In 16: -3.01 -2.21 -1.39", "about_this_form": ["This form came from a search for H on metal, which usually isn't the lowest at this charge: in r²SCAN a hydroxyl beside a metal–metal bond is often lower."], "atoms": [{"line": "O 1s of atom 107", "is": "the most changed O within 4 Å", "neighbours_(and_how_many_O_each_metal_has)": "Zn at 1.90 Å (4 O), Zn at 1.95 Å (4 O), Zn at 2.13 Å (4 O), In at 2.15 Å (6 O)", "from_the_defect_Å": 2.44, "in_the_perfect_film": "Zn at 1.98 Å (4 O), Zn at 1.99 Å (4 O), Zn at 2.01 Å (4 O), Zn at 2.02 Å (4 O)", "moved_from_there_Å": 1.09, "initial-state_shift_in_r²SCAN_eV": -0.45, "of_which_the_change_from_the_perfect_film_eV": -0.85, "shift_with_the_hole_eV": {"r²SCAN": -0.46, "LAK": -0.49, "HSE06": -0.47}}, {"line": "Zn 2p of atom 61", "is": "the nearest metal to an H on metal", "neighbours": "O at 1.97, 1.98 and 2.01 Å; H at 1.67 Å; nearest metal Zn at 2.69 Å", "from_the_defect_Å": 1.67, "in_the_perfect_film": "O at 1.97, 1.98, 1.99 and 2.00 Å; nearest metal Zn at 2.72 Å", "moved_from_there_Å": 0.42, "initial-state_shift_in_r²SCAN_eV": 0.48, "of_which_the_change_from_the_perfect_film_eV": 0.54, "shift_with_the_hole_eV": {"r²SCAN": 0.11, "LAK": 0.06, "HSE06": 0.1}}], "other_atoms_within_4_Å": {"columns": "the atom (and its neighbours), its distance from the defect in Å, its initial-state shift in r²SCAN, and the change in that from the perfect film, in eV", "rows": ["Zn 47 (4 O and 1 H, was 4 O) 1.71 0.29 -0.01", "O 75 (Zn4) 2.55 -0.45 -0.17", "Zn 37 (4 O) 2.60 0.07 -0.10", "Zn 51 (4 O) 2.65 -0.41 -0.04", "Zn 70 (4 O) 2.66 0.06 -0.23", "O 96 (Zn4) 2.72 0.12 -0.02", "O 101 (Zn5, was Zn4) 2.84 -0.10 -0.12", "O 91 (InZn3) 2.91 -0.28 -0.35", "O 102 (In2Zn2) 2.99 -0.12 -0.61", "O 138 (InZn3) 3.09 0.48 0.01", "O 110 (Zn4) 3.19 -0.05 0.18", "O 108 (Zn3) 3.32 -0.68 -0.05", "Zn 56 (4 O) 3.48 -0.18 0.00", "O 105 (Zn4) 3.51 -0.24 -0.04", "Zn 52 (4 O) 3.58 -0.33 -0.01", "Zn 40 (4 O) 3.58 -0.13 -0.02", "Zn 29 (4 O) 3.60 0.06 -0.03", "Zn 54 (5 O) 3.73 -0.13 0.02", "Zn 53 (4 O) 3.78 -0.33 -0.07", "Zn 59 (4 O) 3.81 -0.23 -0.15", "O 90 (Zn4) 3.83 0.38 -0.04", "In 16 (6 O, was 4 O) 3.99 -0.06 -0.35"]}, "initial-state_shifts_in_r²SCAN_of_the_cell's_81_O": {"mean_change_from_the_perfect_film_of_the_11_within_4_Å_eV": -0.19, "greatest_eV": {"here": 0.48, "at_the_same_sites_in_the_perfect_film": 0.66}, "number_over_+0.8_eV": {"here": 0, "at_the_same_sites_in_the_perfect_film": 0}}, "rough_addition_to_the_shifts_beside_the_defect_if_it_were_alone,_with_no_background_or_free_carriers,_as_a_point_charge_in_the_film's_calculated_static_permittivity_eV": -0.2, "mean_seconds_for_one_hole_on_16_vCPUs,_with_the_last_two_starting_from_r²SCAN's_orbitals": {"the start in PBEsol": 142, "r²SCAN": 244, "LAK": 442, "HSE06": 1623}, "run_times": ["r²SCAN ground state, with core levels and field gradients, in VASP, 2 runs (153 to 154 atoms): 464 to 599 s each on 16 vCPUs (AMD EPYC).", "single points with a core hole in r²SCAN, then LAK, then HSE06, in VASP, 2 runs (154 atoms): 2,138 to 2,767 s each on 16 vCPUs (AMD EPYC).", "LAK ground state, with core levels and field gradients, in VASP (154 atoms): 663 s on 16 vCPUs (AMD EPYC).", "HSE06 ground state, with core levels and field gradients, in VASP (154 atoms): 2,765 s on 16 vCPUs (AMD EPYC)."]}